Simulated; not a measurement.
{"formula": "Rb2CeSc2S6", "space_group": "C2/m", "property": "refractive index and optical absorption", "method": {"name": "r²SCAN+rVV10 by independent particles, moved to HSE06's gap, without excitons, local fields, phonons or spin–orbit coupling", "program": "dft", "known_error": "In our tests on 54 crystals with direct gaps over 1.2 eV, it missed the refractive index measured below the gap by 3% on average, while Abbe numbers were about a quarter too high, and absorption near the edge was often only half the measured."}, "notes": ["r²SCAN+rVV10 misplaces the f levels of Ce, so the transitions from or to them are unreliable.", "The onsets share the error of HSE06's gap. In our three tests on gaps that end in an empty f level, HSE06 without spin–orbit coupling lay 0 to 1.1 eV above the measured optical gap.", "The remaining notes are on the crystal's structure and ground state.", "r²SCAN leaves the 4f electron of trivalent Ce at the Fermi level, which can make an insulator a metal. A partly filled 4f shell has several states in r²SCAN, and a calculation can end in one that is up to 0.1 eV per atom above the lowest.", "The gap in r²SCAN+rVV10 is typically 20 to 30% too narrow, by our tests."], "caution": "Some of these results are doubtful; see the notes after them.", "structure": {"cell": {"a": 6.66, "b": 11.619, "c": 8.043, "beta": 105.92}, "sites": [["Rb", "4g", 0, 0.1653, 0], ["Ce", "2c", 0, 0, 0.5], ["Sc", "4h", 0, 0.3332, 0.5], ["S", "4i", 0.2857, 0, 0.3156], ["S", "8j", 0.2328, 0.173, 0.6835]], "relaxed_in": "r²SCAN+rVV10", "starting_structure": "a calculated one from the Alexandria database"}, "values": {"refractive_index_at_long_wavelengths": 2.24, "electronic_permittivity": 5.0, "refractive_index_at_589_nm": 2.4, "refractive_index_at_589_nm_by_polarisation": {"perpendicular to the ab plane": 2.18, "along a": 2.5, "along b": 2.5}, "birefringence_at_long_wavelengths": 0.223, "birefringence_at_589_nm": 0.324, "abbe_number": null, "onset_of_direct_absorption_at_1_per_μm_eV": 2.81, "onset_above_band_gap_eV": 0.36, "onset_of_direct_absorption_at_10_per_μm_eV": 3.02, "direct_absorption_at_589_nm_per_μm": 0, "efficiency_of_an_ideal_solar_cell_0.5_μm_thick_by_direct_absorption_percent": 6.7}, "ground_state": {"method": "r²SCAN+rVV10", "program": "dft", "energy_above_hull_meV_per_atom": 19, "magnetic_order": "none"}, "notes_on_the_results": {"notes": ["Every transition is moved up by 1.16 eV, which makes the least direct gap 2.57 eV, as in HSE06. The band gap in HSE06 is 2.44 eV, and without phonons nothing is absorbed between the two.", "The transition across r²SCAN+rVV10's least direct gap, at Γ, is forbidden or nearly so: its Kane energy 2|p|²/m is under 0.01 eV. The first transition at that point whose mean Kane energy is 1 eV or more lies 1.91 eV higher.", "Some polarisation reaches 1 per μm at 2.77 eV, and at 3.02 eV all of them do, a spread of 0.25 eV. The first polarisation lies at 5° from a and the last perpendicular to the ab plane, 87° apart.", "Up to 10 eV, the mean ε₂, smoothed by 0.1 eV, has peaks of 3.2 at 3.3 eV, 7.2 at 4.6 eV, 7.0 at 6.7 eV and 5.0 at 8.8 eV.", "The mean index rises by 0.1809 from 656 to 486 nm, for an Abbe number of 7.7, which doesn't count, since the crystal absorbs at or near those wavelengths.", "Sunlight (AM1.5G) offers 6.9 mA/cm² above the band gap of 2.44 eV, of which a film 500 nm thick on a mirror, with no reflection at its front, absorbs 3.4 by direct transitions. With only the radiative loss of a perfect absorber with that gap, a film's efficiency would be 6.7%.", "Spin–orbit coupling, which is left out, narrows the band gap by 0.08 eV, and may move the onsets by as much.", "The remaining notes are on the crystal's structure and ground state.", "Its Ce comes out tetravalent, with no moment, which is doubtful in a compound without N, O, F or Cl: in our tests Ce was trivalent in all 30 such compounds that had a gap and a measured structure, though most of their formulas ask for that. So the real crystal, if it exists, may have moments on Ce, and then a narrower gap or none, whatever the method's usual error."]}, "run_times": {"this_property": ["HSE06 single point with band energies (11 atoms, 48 k-points, bands at 4 k-points): 2.5 min on 16 vCPUs (AMD EPYC).", "r²SCAN+rVV10 single point with independent-particle optics (11 atoms, 80 k-points, 120 bands, k·p interpolation between the k-points): 54 s on 4 vCPUs (AMD EPYC).", "r²SCAN+rVV10 single point with independent-particle optics (11 atoms, 80 k-points, 1 k-point for the optics, 40 empty bands): 42 s on 4 vCPUs (AMD EPYC).", "Together these used 46 vCPU-minutes."]}}